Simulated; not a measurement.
{"material": "amorphous SiO₂/largely crystalline HfO₂ with an oxide layer of 50% Tc and 50% Yb", "family": "dipole layers between amorphous silica and largely crystalline hafnia", "design": {"dopant": "Tc", "codopant": "Yb", "share": 50}, "added_cations_1e14_per_cm2": {"Tc": 3.63, "Yb": 3.63}, "method": "Learned potentials made this structure. NEP89 quenched the two films, and PET-MAD relaxed them, and then, with every mass set to 25 u, melted the middle of the stack at 5000 K, held it at 3200 K for 4.5 ps, cooled it to 1400 K in 9 ps and then to 100 K, and relaxed it. r²SCAN in VASP at 420 eV (PAW, Γ point, dipole correction) then relaxed it for up to 12 steps, towards 0.12 eV/Å. Atoms tagged 0 stayed where the potentials put them, and those tagged 2 moved as one body. A threshold shift is the vacuum step of a blank, which is the same stack with a layer of HfO₂, less this stack's. The learned potential is poor for open 4f shells, so it melted Lu in place of Yb, and only the DFT relaxation tells the two apart. There Yb is trivalent, with its 4f electrons held in the core, so their levels are left out of the gap. In trials with Tc alone, no chain of bonds joined the silica to the hafnia in 8 of 11 cells. The shift of such a cell is that of two separate faces with the oxide between them, and not of a bonded gate stack. Our DFT code has no PAW file of Eu, Gd or Yb with 4f in the core, so VASP calculated these cells. The undoped ones are our DFT code's.", "check_against_measurements": "This method missed its check: for six elements, differences between mean shifts were 0.32 V off, where 0.25 was allowed and predicting no change gives 0.44. That supports a large change's direction, and not its size. The other quantities are unchecked. No measured shift was compared for Tc. No measured shift was compared for Yb.", "limits": "There is no silicon channel, gate metal or fixed charge, and the layer was put at the interface by hand. The potentials have no explicit long-range electrostatics. PET-MAD's energies favour large dipoles more than r²SCAN's do, so it probably exaggerates differences between layers. The slab's free faces can set its gap. The melt's height is fixed by an assumed volume for each oxide, which the added thickness mostly repeats.", "note": "This is one small glass. Its step scatters from glass to glass by 0.6 to 1.2 V, depending on the layer, so only the mean of many is a prediction. A state's shares are of its weight inside VASP's PAW spheres, and another division would give other shares.", "zero_of_the_shifts": "The blank only adds HfO₂ to HfO₂, which should shift nothing, yet its vacuum step lies 0.26 ± 0.05 V from that of the stack with no layer, for an unknown cause. So the zero of these shifts is unsure by about that much, and those from the blank were mostly more negative than the measured ones.", "left_out_of_the_mean_because": "the gap was under 0.2 eV", "r2SCAN": {"vacuum_step_hafnia_less_silica_eV": 0.065, "slab_gap_eV": 0.013, "highest_filled_state_shares": {"O": 0.93, "Si": 0.0, "Hf": 0.06, "Tc": 0.01, "Yb": 0.0}, "lowest_empty_state_shares": {"O": 0.33, "Si": 0.01, "Hf": 0.0, "Tc": 0.62, "Yb": 0.04}, "threshold_shift_V": -1.692, "largest_force_left_eV_per_angstrom": 0.763, "dopants": {"Tc": {"effective_coordination_number": 4.08, "oxygen_bond_angstrom": 1.751, "share_of_its_oxygens_on_Si": 0.22, "share_of_its_oxygens_on_Hf": 0.33}, "Yb": {"effective_coordination_number": 5.19, "oxygen_bond_angstrom": 2.17, "share_of_its_oxygens_on_Si": 0.2, "share_of_its_oxygens_on_Hf": 0.8}}, "Si_O_Si_bridges": 42, "oxygens_on_one_Si": 12, "O_O_bonds": 0}, "structure_from_the_learned_potentials": {"cell_angstrom": [10.5, 10.5, 31.0], "elements": "O O O Si O Si Si Si O O O O O O Si O Si Si O O O O O O Si O Si O O Si Si Si O Si O O O Si Si O O O O O O O O Si O O O Si O Si O O O O O O Si O Si O Si O Si O Si O Si O O O O O O O Hf O O O O O O Hf Hf Hf O Hf O Hf O O Hf O O O O O O O O O O Hf O O Hf O O O O Hf O Hf Hf O O O O Hf O Hf O O Hf O O O Hf Hf O O Hf Hf Hf Hf O Hf Hf O O Hf O O Tc O O Yb O O O Tc Yb O O Tc O O O Tc Yb O O O O O O O O Yb", "tags": "1010001111111110011110001100010101011111001110111010111000000010011100001121121121221222111112221212112112221122111122222121122111112122222122211111111111111111111111111111", "positions_angstrom": [[8.735, 2.578, 20.01], [4.009, 0.845, 5.869], [6.089, 6.189, 14.218], [4.506, 9.771, 5.984], [3.148, 3.468, 6.336], [2.521, 4.906, 6.933], [3.043, 5.441, 9.863], [9.231, 2.948, 9.31], [5.072, 9.43, 12.552], [1.117, 6.635, 12.477], [1.099, 6.99, 15.902], [9.882, 0.173, 12.068], [2.081, 6.705, 9.88], [8.794, 8.151, 12.56], [6.754, 3.954, 10.621], [4.399, 2.02, 8.229], [7.486, 9.611, 6.175], [4.368, 2.057, 9.903], [0.832, 2.461, 12.169], [2.784, 1.943, 10.298], [7.358, 10.388, 11.927], [7.993, 0.663, 6.034], [10.472, 0.589, 6.418], [8.596, 8.468, 5.761], [5.831, 10.263, 11.413], [6.795, 5.241, 9.629], [9.773, 7.464, 6.317], [3.448, 8.718, 5.273], [9.188, 4.302, 8.446], [1.533, 2.86, 10.75], [3.411, 1.947, 6.931], [1.537, 10.242, 14.499], [0.634, 7.739, 5.427], [10.395, 1.417, 12.974], [2.069, 1.305, 7.59], [2.769, 10.344, 13.448], [2.859, 8.44, 11.637], [8.728, 9.544, 11.655], [1.619, 7.483, 11.222], [0.253, 2.756, 9.779], [2.666, 6.396, 6.225], [0.243, 10.16, 8.814], [8.715, 9.136, 10.052], [2.225, 4.316, 10.7], [8.673, 5.914, 13.837], [9.349, 5.873, 6.244], [5.873, 9.65, 9.948], [3.575, 9.008, 12.971], [0.403, 8.298, 10.558], [8.902, 1.745, 8.312], [5.009, 1.09, 11.041], [9.834, 4.478, 6.958], [4.408, 5.852, 10.631], [0.946, 6.58, 17.517], [8.041, 2.981, 10.408], [1.863, 9.152, 7.113], [10.144, 7.732, 7.894], [6.03, 9.548, 5.402], [9.42, 3.087, 6.152], [0.948, 4.583, 7.107], [9.185, 1.55, 6.712], [3.348, 5.159, 8.29], [5.83, 6.438, 10.143], [7.209, 9.273, 7.738], [2.166, 7.961, 5.998], [5.294, 3.34, 10.289], [10.098, 8.746, 9.244], [6.994, 4.616, 12.113], [1.078, 0.036, 7.474], [4.611, 9.432, 7.582], [5.838, 8.989, 8.536], [5.655, 7.423, 8.925], [2.144, 9.863, 15.976], [5.704, 2.642, 20.129], [1.649, 4.289, 25.675], [4.467, 6.372, 16.444], [5.622, 9.524, 20.119], [4.088, 0.78, 25.725], [1.956, 9.529, 21.485], [8.94, 4.802, 18.628], [1.684, 2.543, 23.718], [5.786, 4.362, 22.067], [1.648, 0.789, 25.671], [6.901, 7.784, 25.676], [0.518, 4.183, 22.121], [5.526, 4.284, 24.202], [0.278, 4.286, 24.199], [8.194, 6.032, 25.299], [3.073, 0.735, 21.851], [4.574, 0.837, 20.415], [5.775, 7.836, 22.153], [1.869, 2.573, 21.674], [3.563, 7.983, 14.213], [4.091, 4.282, 25.726], [5.526, 0.782, 24.203], [9.339, 0.785, 25.727], [8.522, 9.467, 19.85], [1.686, 9.534, 23.717], [0.494, 7.806, 21.994], [9.342, 4.284, 25.725], [0.549, 0.911, 21.962], [5.411, 6.073, 20.008], [9.657, 2.537, 23.909], [4.024, 1.679, 16.089], [3.115, 4.293, 22.021], [8.192, 9.532, 25.301], [9.662, 9.537, 23.912], [4.409, 2.532, 23.912], [7.109, 9.456, 21.455], [7.105, 1.861, 15.969], [6.936, 6.035, 23.716], [9.66, 6.035, 23.906], [6.397, 4.326, 16.341], [3.208, 0.36, 17.509], [5.785, 0.749, 22.062], [2.147, 3.602, 18.413], [8.191, 2.534, 25.302], [4.411, 9.531, 23.909], [6.937, 9.529, 23.718], [6.901, 4.286, 25.672], [1.65, 7.783, 25.669], [3.04, 7.927, 16.146], [1.687, 6.031, 23.713], [1.798, 5.919, 21.541], [10.178, 7.277, 18.228], [4.411, 6.032, 23.909], [0.275, 0.788, 24.202], [4.202, 8.979, 17.324], [2.902, 7.727, 21.143], [4.154, 3.859, 18.057], [9.85, 7.937, 20.115], [5.32, 2.544, 17.132], [9.342, 7.782, 25.722], [4.965, 1.029, 18.333], [0.278, 7.783, 24.197], [5.529, 7.782, 24.202], [2.942, 6.031, 25.298], [2.941, 2.534, 25.301], [4.091, 7.781, 25.726], [4.437, 4.259, 20.407], [2.942, 9.531, 25.3], [6.934, 2.533, 23.719], [6.898, 0.783, 25.672], [6.708, 6.184, 21.593], [9.37, 0.433, 16.227], [1.018, 4.966, 17.525], [8.032, 6.244, 12.239], [7.197, 7.011, 16.59], [8.178, 7.494, 21.251], [9.718, 0.682, 20.279], [8.32, 4.649, 21.318], [3.105, 10.036, 19.551], [9.188, 5.856, 11.122], [6.072, 5.98, 15.889], [4.153, 8.016, 19.387], [0.748, 1.159, 14.34], [0.472, 9.135, 14.125], [9.558, 4.256, 20.07], [9.015, 2.03, 13.726], [6.588, 7.15, 11.429], [3.143, 2.541, 20.072], [8.786, 1.845, 15.551], [10.481, 7.209, 14.055], [0.595, 9.52, 20.031], [2.342, 7.296, 18.029], [1.816, 1.745, 17.79], [8.268, 0.623, 21.751], [0.614, 3.166, 19.86], [2.641, 5.201, 19.798], [9.499, 3.128, 16.342], [0.059, 5.838, 20.343], [7.202, 2.493, 21.609]]}, "structure_after_r2SCAN": {"cell_angstrom": [10.5, 10.5, 31.0], "elements": "O O O Si O Si Si Si O O O O O O Si O Si Si O O O O O O Si O Si O O Si Si Si O Si O O O Si Si O O O O O O O O Si O O O Si O Si O O O O O O Si O Si O Si O Si O Si O Si O O O O O O O Hf O O O O O O Hf Hf Hf O Hf O Hf O O Hf O O O O O O O O O O Hf O O Hf O O O O Hf O Hf Hf O O O O Hf O Hf O O Hf O O O Hf Hf O O Hf Hf Hf Hf O Hf Hf O O Hf O O Tc O O Yb O O O Tc Yb O O Tc O O O Tc Yb O O O O O O O O Yb", "tags": "1010001111111110011110001100010101011111001110111010111000000010011100001121121121221222111112221212112112221122111122222121122111112122222122211111111111111111111111111111", "positions_angstrom": [[8.907, 2.449, 19.879], [4.009, 0.845, 5.869], [6.249, 6.264, 14.124], [4.506, 9.771, 5.984], [3.148, 3.468, 6.336], [2.521, 4.906, 6.933], [3.039, 5.456, 9.855], [9.242, 2.948, 9.312], [5.13, 9.448, 12.551], [1.216, 6.589, 12.402], [1.29, 6.781, 15.783], [9.924, 0.139, 12.053], [2.121, 6.754, 9.832], [8.745, 8.166, 12.57], [6.763, 3.976, 10.605], [4.399, 2.02, 8.229], [7.486, 9.611, 6.175], [4.386, 2.066, 9.895], [0.906, 2.406, 12.191], [2.808, 1.965, 10.293], [7.393, 10.439, 11.89], [7.993, 0.663, 6.034], [10.472, 0.589, 6.418], [8.596, 8.468, 5.761], [5.859, 10.284, 11.404], [6.804, 5.274, 9.636], [9.773, 7.464, 6.317], [3.448, 8.718, 5.273], [9.188, 4.302, 8.446], [1.549, 2.86, 10.761], [3.411, 1.947, 6.931], [1.61, 10.149, 14.503], [0.634, 7.739, 5.427], [10.463, 1.356, 12.987], [2.069, 1.305, 7.59], [2.856, 10.326, 13.482], [2.903, 8.492, 11.6], [8.738, 9.553, 11.64], [1.676, 7.519, 11.191], [0.252, 2.746, 9.808], [2.666, 6.396, 6.225], [0.243, 10.16, 8.814], [8.724, 9.101, 10.049], [2.199, 4.337, 10.68], [8.758, 5.954, 13.837], [9.349, 5.873, 6.244], [5.875, 9.659, 9.944], [3.637, 8.996, 12.953], [0.431, 8.324, 10.572], [8.902, 1.745, 8.312], [5.039, 1.112, 11.032], [9.834, 4.478, 6.958], [4.408, 5.845, 10.637], [1.098, 6.37, 17.404], [8.058, 3.019, 10.419], [1.863, 9.152, 7.113], [10.144, 7.732, 7.894], [6.03, 9.548, 5.402], [9.42, 3.087, 6.152], [0.948, 4.583, 7.107], [9.185, 1.55, 6.712], [3.348, 5.159, 8.29], [5.82, 6.459, 10.155], [7.209, 9.273, 7.738], [2.166, 7.961, 5.998], [5.315, 3.355, 10.264], [10.114, 8.737, 9.249], [6.995, 4.676, 12.103], [1.078, 0.036, 7.474], [4.611, 9.432, 7.582], [5.838, 8.989, 8.536], [5.655, 7.423, 8.925], [2.183, 9.659, 15.957], [5.868, 2.463, 19.907], [1.782, 4.106, 25.496], [4.54, 6.163, 16.3], [5.781, 9.379, 19.938], [4.22, 0.597, 25.546], [2.083, 9.39, 21.336], [8.977, 4.768, 18.681], [1.817, 2.359, 23.54], [5.924, 4.18, 21.862], [1.78, 0.606, 25.493], [7.033, 7.6, 25.497], [0.65, 4.009, 21.932], [5.658, 4.1, 24.023], [0.41, 4.103, 24.021], [8.326, 5.849, 25.121], [3.225, 0.563, 21.699], [4.713, 0.667, 20.272], [5.912, 7.648, 21.95], [2.006, 2.378, 21.499], [3.636, 7.902, 14.127], [4.223, 4.099, 25.547], [5.658, 0.598, 24.024], [9.471, 0.602, 25.549], [8.663, 9.29, 19.624], [1.819, 9.351, 23.539], [0.605, 7.612, 21.804], [9.474, 4.101, 25.546], [0.712, 0.713, 21.767], [5.554, 5.886, 19.823], [9.789, 2.354, 23.731], [4.078, 1.471, 15.954], [3.252, 4.117, 21.803], [8.324, 9.349, 25.122], [9.794, 9.354, 23.733], [4.541, 2.349, 23.733], [7.263, 9.289, 21.271], [7.169, 1.652, 15.866], [7.068, 5.851, 23.538], [9.792, 5.851, 23.727], [6.421, 4.122, 16.045], [3.301, 0.164, 17.434], [5.941, 0.573, 21.882], [2.242, 3.375, 18.297], [8.323, 2.351, 25.124], [4.543, 9.348, 23.731], [7.069, 9.345, 23.54], [7.033, 4.103, 25.494], [1.782, 7.6, 25.49], [3.178, 7.761, 16.073], [1.819, 5.848, 23.534], [1.964, 5.784, 21.395], [10.316, 7.119, 18.028], [4.543, 5.849, 23.73], [0.407, 0.604, 24.023], [4.34, 8.804, 17.213], [3.035, 7.558, 20.998], [4.233, 3.67, 17.87], [9.993, 7.776, 19.923], [5.374, 2.349, 16.976], [9.474, 7.599, 25.543], [5.054, 0.855, 18.185], [0.41, 7.6, 24.018], [5.661, 7.598, 24.024], [3.074, 5.848, 25.119], [3.073, 2.35, 25.122], [4.223, 7.598, 25.547], [4.606, 4.071, 20.209], [3.074, 9.347, 25.121], [7.066, 2.349, 23.541], [7.03, 0.6, 25.494], [6.859, 6.013, 21.436], [9.379, 0.189, 16.147], [1.128, 4.755, 17.399], [7.991, 6.29, 12.302], [7.246, 6.737, 16.653], [8.309, 7.287, 20.996], [9.88, 0.516, 20.054], [8.53, 4.467, 21.328], [3.239, 9.855, 19.43], [9.112, 5.925, 11.149], [6.154, 5.822, 15.768], [4.339, 7.846, 19.31], [0.77, 1.057, 14.386], [0.578, 9.059, 13.989], [9.72, 4.13, 20.033], [9.092, 1.99, 13.717], [6.566, 7.184, 11.439], [3.296, 2.349, 19.902], [8.859, 1.652, 15.528], [10.667, 7.11, 14.02], [0.747, 9.338, 19.852], [2.49, 7.088, 17.929], [1.882, 1.517, 17.691], [8.419, 0.434, 21.52], [0.775, 2.962, 19.748], [2.762, 4.967, 19.657], [9.56, 2.877, 16.406], [0.288, 5.681, 20.155], [7.348, 2.292, 21.441]]}, "run_times": ["melt and quench of 2 cells with the learned potential PET-MAD, 64 runs (172 atoms): 3,918 to 6,129 s each on 4 vCPUs (AMD EPYC).", "r²SCAN relaxation in VASP, 125 runs (172 atoms): 1,512 to 23,569 s each on 16 vCPUs (AMD EPYC, Intel Xeon).", "HSE06 single point in VASP, 4 runs (172 atoms): 1,584 to 2,868 s each on 16 vCPUs (AMD EPYC).", "r²SCAN relaxation in VASP, with no result as it passed its time limit, 2 runs: 24,004 s each on 16 vCPUs (AMD EPYC)."]}